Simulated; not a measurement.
{"formula": "ScCo3Ge2", "space_group": "P6/mmm", "property": "Bader charges", "method": {"name": "r²SCAN, with Bader's analysis of the density", "program": "our DFT code", "known_error": "In our tests on over 100 crystals, our DFT code's and VASP's mean charges of an element differed by 0.01 e in the median, and by about 0.3 e at most, in perchlorates, where our DFT code's match a calculation with all the electrons."}, "notes": ["A Bader charge is not an oxidation state: in a salt it's usually smaller, and in an alloy it also counts how the atoms share the space.", "Our own script averages the atoms' charges, and gives any maximum of the density on a bond between two like atoms of a non-metal or metalloid to those atoms.", "Electrons between the atoms, as in an electride, count as an atom's unless the density has a maximum there.", "The remaining notes are on the crystal's structure and ground state.", "r²SCAN puts the magnetic metals Cr, Fe and Co too low in energy beside many of their compounds, so one that has been made can seem unstable, most of all where that element is among its competing phases.", "r²SCAN can give a metal moments that are too large, or that the real one lacks, and can choose the wrong order."], "caution": "The crystal's structure or ground state is in some doubt; see the notes after the results.", "values": {"mean_charges_e": {"Sc": 1.64, "Co": -0.36, "Ge": -0.28}, "mean_basin_volumes_Å3": {"Sc": 11.4, "Co": 13.7, "Ge": 14.8}}, "structure": {"cell": {"a": 5.08, "c": 3.678}, "sites": [["Sc", "1a", 0, 0, 0], ["Co", "3g", 0.5, 0, 0.5], ["Ge", "2c", "1/3", "2/3", 0]], "relaxed_in": "r²SCAN", "starting_structure": "a calculated one from the Alexandria database"}, "ground_state": {"method": "r²SCAN", "program": "our DFT code", "energy_above_hull_meV_per_atom": 111, "magnetic_order": "antiferromagnetic", "kind_of_order_is_decided_in_this_method": false}, "notes_on_the_results": {"notes": ["The remaining notes are on the crystal's structure and ground state.", "The magnetic order is undecided, since the lowest states are too close to rank with confidence.", "In its magnetic order, a distortion strains the crystal by up to 0.8%, which is averaged out in the structure that is given."]}, "run_times": {"this_property": ["Our DFT code, r²SCAN single point with Bader charges, 2 runs (12 atoms, 700 k-points, spin-polarised): 40 s to 2.3 min each on 16 vCPUs."]}}